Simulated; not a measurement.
{"formula": "Sr2BN2Cl", "space_group": "Pnma", "property": "electric field gradients and quadrupole couplings", "method": {"name": "r²SCAN", "program": "dft", "known_error": "In our tests on 74 crystals, 83 quadrupole couplings of various elements lay typically 10% from the measured ones, and within 25% four times in five, though small ones can be far off."}, "notes": ["The gradients are for atoms at rest. Vzz is the tensor's principal value of largest size. A coupling is the size of eQVzz/h, for the isotope's tabulated quadrupole moment Q (Stone, IAEA, INDC(NDS)-0833, 2021). A site's number counts its element's sites in the structure's order.", "The remaining notes are on the crystal's structure and ground state.", "The gap in r²SCAN is typically 20 to 30% too narrow, by our tests."], "values": {"sites": {"Sr1": {"Vzz_1e21_V_per_m2": 6.69, "asymmetry": 0.55, "isotope": "87Sr", "quadrupole_coupling_size_MHz": 49.3, "highest_NQR_line_MHz": 8.02}, "Sr2": {"Vzz_1e21_V_per_m2": -6.49, "asymmetry": 0.63, "isotope": "87Sr", "quadrupole_coupling_size_MHz": 47.9, "highest_NQR_line_MHz": 7.72}, "B": {"Vzz_1e21_V_per_m2": -3.53, "asymmetry": 0.03, "isotope": "11B", "quadrupole_coupling_size_MHz": 3.46, "highest_NQR_line_MHz": 1.73}, "N1": {"Vzz_1e21_V_per_m2": 1.37, "asymmetry": 0.17, "isotope": "14N", "quadrupole_coupling_size_MHz": 0.675, "highest_NQR_line_MHz": 0.535}, "N2": {"Vzz_1e21_V_per_m2": -0.52, "asymmetry": 0.43, "isotope": "14N", "quadrupole_coupling_size_MHz": 0.256, "highest_NQR_line_MHz": 0.22}, "Cl": {"Vzz_1e21_V_per_m2": -1.69, "asymmetry": 0.74, "Vzz_axis": "at 20° to its shortest bond (to Sr)", "isotope": "35Cl", "quadrupole_coupling_size_MHz": 3.35, "highest_NQR_line_MHz": 1.82}}}, "structure": {"cell": {"a": 12.43, "b": 4.177, "c": 9.222}, "sites": [["Sr", "4c", 0.0876, 0.25, 0.1171], ["Sr", "4c", 0.1703, 0.25, 0.5596], ["B", "4c", 0.3338, 0.25, 0.3285], ["N", "4c", 0.2856, 0.25, 0.199], ["N", "4c", 0.3773, 0.25, 0.4624], ["Cl", "4c", 0.4376, 0.25, 0.8549]], "relaxed_in": "r²SCAN", "starting_structure": "a measured one from the Crystallography Open Database"}, "ground_state": {"method": "r²SCAN", "program": "dft", "energy_above_hull_meV_per_atom": 0, "magnetic_order": "none"}, "notes_on_the_results": {"notes": ["By Löwdin's projections, Cl's p orbital along the axis of Vzz holds 1.83 electrons, and the two across it 1.81 each on average. These counts move charge from anions to cations, so they compare only between sites with like neighbours, and to about 0.03 electron. In our tests an imbalance of under 0.2 electron followed the gradient poorly."]}, "run_times": {"this_property": ["r²SCAN single point with electric field gradients (24 atoms, 84 k-points): 8 s on 16 vCPUs (AMD EPYC).", "r²SCAN single point (24 atoms, 84 k-points): 13 s on 16 vCPUs (AMD EPYC).", "Together these used 5.6 vCPU-minutes."]}}